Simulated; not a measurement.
{"formula": "ZrPdP", "space_group": "Pnma", "property": "plasma frequency and Fermi velocity", "method": {"name": "r²SCAN", "program": "The DFT code and BoltzTraP2 26.3.1", "known_error": "In our tests on 28 metals, its plasma frequencies missed the measured ones by 13% in the median and were mostly too high, most of all in the magnets Fe and FeSn, at 1.7 and 2.6 times the measured."}, "notes": ["BoltzTraP2 interpolated the bands from 1232 irreducible k-points. The sums over the Fermi surface are at 300 K, without spin–orbit coupling. The plasma frequency is Drude's, unscreened. All electrons are taken to have one mean free path λ, which isn't calculated. Correlations that make electrons heavier are left out."], "structure": {"cell": {"a": 6.59, "b": 3.823, "c": 7.581}, "sites": [["Zr", "4c", 0.032, 0.25, 0.1782], ["Pd", "4c", 0.1526, 0.25, 0.5594], ["P", "4c", 0.26, 0.25, 0.8725]], "relaxed_in": "r²SCAN", "starting_structure": "a calculated one from the Alexandria database"}, "values": {"plasma_frequency_eV": 2.58, "rms_fermi_velocity_1e5_m_per_s": 3.03, "resistivity_times_mean_free_path_1e-16_ohm_m2": 23.5, "lowest_plasma_frequency_eV": 2.22, "highest_plasma_frequency_eV": 2.86, "resistivity_times_mean_free_path_along_best_axis_1e-16_ohm_m2": 18.6, "resistivity_times_mean_free_path_along_worst_axis_1e-16_ohm_m2": 32.1}, "ground_state": {"method": "r²SCAN", "program": "dft", "energy_above_hull_meV_per_atom": 27, "magnetic_order": "none"}, "notes_on_the_results": {"notes": ["The plasma frequency is 2.86 eV along a, 2.63 along c and 2.22 along b, with a root mean square of 2.58. On their own k-mesh, these sums have 0.44 states per eV and atom at the Fermi level.", "The resistivity times λ is 18.6 × 10⁻¹⁶ Ω m² along a, 23.4 along c and 32.1 along b, with a harmonic mean of 23.5."]}, "run_times": {"this_property": ["r²SCAN single point with band energies, 7 runs (12 atoms, 240 k-points): from 10 s (bands at 84 k-points) to 31 s (bands at 1,232 k-points) on 16 vCPUs (AMD EPYC), summing to 2.1 min.", "BoltzTraP2, band interpolation and Boltzmann transport, 4 runs (12 atoms, 5 bands): from 2 s (84 irreducible k-points) to 10 s (1,232 irreducible k-points) on 4 vCPUs (AMD EPYC), summing to 18 s.", "Together these used 35 vCPU-minutes."]}}